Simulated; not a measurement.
{"formula": "Hf2V3Rh", "space_group": "R-3m", "property": "plasma frequency and Fermi velocity", "method": {"name": "r²SCAN", "program": "The DFT code and BoltzTraP2 26.3.1", "known_error": "In our tests on 28 metals, its plasma frequencies missed the measured ones by 13% in the median and were mostly too high, most of all in the magnets Fe and FeSn, at 1.7 and 2.6 times the measured."}, "notes": ["BoltzTraP2 interpolated the bands from 231 irreducible k-points. The sums over the Fermi surface are at 300 K, without spin–orbit coupling. The plasma frequency is Drude's, unscreened. All electrons are taken to have one mean free path λ, which isn't calculated. Correlations that make electrons heavier are left out."], "values": {"plasma_frequency_eV": 2.93, "rms_fermi_velocity_1e5_m_per_s": 3.58, "resistivity_times_mean_free_path_1e-16_ohm_m2": 21.7, "lowest_plasma_frequency_eV": 2.77, "highest_plasma_frequency_eV": 3.22, "resistivity_times_mean_free_path_along_best_axis_1e-16_ohm_m2": 17.6, "resistivity_times_mean_free_path_along_worst_axis_1e-16_ohm_m2": 24.4}, "structure": {"cell": {"a": 5.135, "c": 12.703}, "sites": [["Hf", "6c", 0, 0, 0.375], ["V", "9d", 0.5, 0, 0.5], ["Rh", "3a", 0, 0, 0]], "relaxed_in": "r²SCAN", "starting_structure": "a calculated one from the Alexandria database"}, "ground_state": {"method": "r²SCAN", "program": "dft", "energy_above_hull_meV_per_atom": 0, "magnetic_order": "none"}, "notes_on_the_results": {"notes": ["The plasma frequency is 2.77 eV in the ab plane and 3.22 along c, with a root mean square of 2.93. On their own k-mesh, these sums have 0.41 states per eV and atom at the Fermi level.", "The resistivity times λ is 24.4 × 10⁻¹⁶ Ω m² in the ab plane and 17.6 along c, with a harmonic mean of 21.7."]}, "run_times": {"this_property": ["r²SCAN single point with band energies, 3 runs (6 atoms, 8×8×8 k-mesh): from 17 s (bands at 85 k-points) to 34 s (bands at 320 k-points) on 4 vCPUs (AMD EPYC), summing to 70 s.", "BoltzTraP2, band interpolation and Boltzmann transport, 2 runs (6 atoms): 4 s (6 bands, 85 irreducible k-points) and 4 s (7 bands, 231 irreducible k-points) on 4 vCPUs (AMD EPYC).", "Together these used 5.2 vCPU-minutes."]}}